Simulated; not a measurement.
{"formula": "MgHfN2", "space_group": "I4_1/amd", "property": "Seebeck coefficient against doping and temperature", "of": {"carriers": "electrons"}, "method": {"name": "Boltzmann equation at a constant relaxation time, on HSE06's bands with spin–orbit coupling, as our own script fitted them to its levels and r²SCAN's", "program": "The DFT code and BoltzTraP2 26.3.1"}, "notes": ["BoltzTraP2 interpolated the bands from 111 k-points that symmetry leaves distinct, and misses further points near the edges by about 1 meV.", "Each mass is that of one parabolic band with as many electrons and the same conductivity or Seebeck coefficient.", "The values without an axis are for grains of all orientations side by side.", "While one sign of carrier conducts, the coefficient depends on how the relaxation time changes with energy, and not on its length. The second set of values has scattering in proportion to the density of states, which in doped crystals missed measurements by more, nearly always falling short, and sometimes had the wrong sign.", "The highest power factor is sought among the dopings of 10¹⁷ to 10²¹ per cm³ that give the coefficient the carriers' own sign, and leave the Fermi level within 0.5 eV of the gap.", "Doping only moves the Fermi level in the static crystal's bands, which is crude at 10²¹ per cm³. Phonon drag and polarons are left out, and whether the crystal can be so doped or so heated isn't calculated.", "The remaining notes are on the crystal's structure and ground state.", "The gap in r²SCAN is typically 20 to 30% too narrow, by our tests."], "caution": "Some of these results are doubtful; see the notes after them.", "structure": {"origin_choice": 2, "cell": {"a": 4.418, "c": 9.142}, "sites": [["Mg", "4a", 0, 0.75, 0.125], ["Hf", "4b", 0, 0.25, 0.375], ["N", "8e", 0, 0.25, 0.1353]], "relaxed_in": "r²SCAN", "starting_structure": "a calculated one from the Open Quantum Materials Database"}, "values": {"net_doping_per_cm3": [1e+18, 1e+19, 1e+20, 1e+21], "seebeck_coefficient_microvolt_per_K": {"300 K": [-363, -176, -50, null], "600 K": [-452, -258, -96, null], "900 K": [-506, -310, -134, null]}, "seebeck_coefficient_with_scattering_by_density_of_states_microvolt_per_K": {"300 K": [-314, -137, -31, null], "600 K": [-404, -213, -63, null], "900 K": [-456, -261, -92, null]}, "seebeck_coefficient_by_axis_microvolt_per_K": {"a": {"300 K": [-363, -176, -50, null], "600 K": [-452, -258, -96, null], "900 K": [-505, -309, -133, null]}, "c": {"300 K": [-365, -178, -52, null], "600 K": [-455, -261, -99, null], "900 K": [-511, -315, -141, null]}}, "conductivity_over_relaxation_time_1e18_per_ohm_m_s": {"300 K": [0.1, 1.0, 9.5, null], "600 K": [0.1, 0.99, 9.4, null], "900 K": [0.097, 0.96, 9.2, null]}, "conductivity_over_relaxation_time_by_axis_1e18_per_ohm_m_s": {"a": {"300 K": [0.14, 1.4, 13, null], "600 K": [0.14, 1.4, 13, null], "900 K": [0.13, 1.3, 13, null]}, "c": {"300 K": [0.022, 0.22, 2.1, null], "600 K": [0.022, 0.22, 2.1, null], "900 K": [0.021, 0.21, 2.1, null]}}, "undoped_seebeck_coefficient_microvolt_per_K": {"900 K": -435}, "undoped_seebeck_coefficient_with_scattering_by_density_of_states_microvolt_per_K": {"900 K": -878}, "undoped_seebeck_coefficient_by_axis_microvolt_per_K": {"a": {"900 K": -568}, "c": {"900 K": 366}}, "undoped_conductivity_over_relaxation_time_1e18_per_ohm_m_s": {"900 K": 0.00012}, "undoped_conductivity_over_relaxation_time_by_axis_1e18_per_ohm_m_s": {"a": {"900 K": 0.00016}, "c": {"900 K": 5.3e-05}}, "undoped_carriers_of_each_sign_per_cm3": {"900 K": 920000000000000.0}, "fermi_level_above_the_conduction_band_bottom_eV": {"300 K": [-0.04, 0.03, 0.21, null], "600 K": [-0.14, -0.01, 0.2, null], "900 K": [-0.26, -0.08, 0.18, null]}, "conductivity_mass_in_electron_masses": {"300 K": [0.27, 0.28, 0.3, null], "600 K": [0.28, 0.28, 0.3, null], "900 K": [0.29, 0.29, 0.31, null]}, "seebeck_mass_in_electron_masses": {"300 K": [0.36, 0.36, 0.37, null], "600 K": [0.36, 0.36, 0.37, null], "900 K": [0.37, 0.37, 0.37, null]}, "highest_power_factor_over_relaxation_time_1e10_W_per_m_K2_s": {"300 K": 3.3, "600 K": 9.1, "900 K": 17}, "doping_at_that_power_factor_per_cm3": {"300 K": 2e+19, "600 K": 5e+19, "900 K": 1e+20}, "seebeck_coefficient_at_that_power_factor_microvolt_per_K": {"300 K": -131, "600 K": -135, "900 K": -132}, "gap_of_these_bands_eV": 1.72}, "ground_state": {"method": "r²SCAN", "program": "dft", "energy_above_hull_meV_per_atom": 0, "magnetic_order": "none"}, "notes_on_the_results": {"notes": ["The bands are r²SCAN's, corrected by a fit to HSE06's own levels at 42 k-points. Near the edges the fit misses a point that is left out of it by about 4 meV, on average.", "The bands have a gap of 1.72 eV, against a gap of 1.13 eV in r²SCAN with spin–orbit coupling.", "Within 0.3 eV of their bottom, the conduction bands have minima at Γ (one valley).", "The undoped values hang on the gap, and the coefficient above all on the assumption that electrons and holes have the same relaxation time. At 900 K they hold only for a perfect crystal, since a real one's defects can outnumber so few carriers. At 900 K the coefficient can be tens of μV/K off, since the sums count no state over 18 kT from the Fermi level. At 300 and 600 K the gap is too wide for the sums to give them.", "A null Seebeck coefficient at one doping is where the Fermi level would lie over 0.5 eV beyond the gap, which wasn't calculated."], "on_the_method": {"known_error": "In our only tests with gaps over 1 eV in r²SCAN, on three oxides and TiCoSb, whose gaps reach 2.2 eV, it fell short of all 14 measured coefficients, typically by a third."}}, "run_times": {"this_property": ["r²SCAN+SOC single point with band energies, 3 runs (8 atoms, 5×5×5 k-mesh): from 7 s (bands at 39 k-points) to 8 s (bands at 51 k-points) on 16 vCPUs (AMD EPYC), summing to 23 s.", "r²SCAN+SOC single point with band energies (8 atoms, 5×5×5 k-mesh, bands at 12 k-points): 13 s on 4 vCPUs (AMD EPYC).", "Gaussian-process model of a hybrid's correction to the bands, 3 runs: 1 s each on 4 vCPUs (AMD EPYC), summing to 3 s.", "HSE06+SOC single point with band energies, 2 runs (8 atoms, 75 k-points, light settings): 57 s (bands at 12 k-points) and 70 s (bands at 18 k-points) on 16 vCPUs (AMD EPYC).", "BoltzTraP2, band interpolation and Boltzmann transport (8 atoms, 6 bands, 111 irreducible k-points): 4 s on 4 vCPUs (AMD EPYC).", "BoltzTraP2, band interpolation and search for valleys (8 atoms, 6 bands, 111 irreducible k-points): 3 s on 4 vCPUs (AMD EPYC).", "Together these used 42 vCPU-minutes."]}}